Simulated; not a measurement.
{"guest": "Cu", "face": "Al₃Sc(111)", "about": "Cu in place of Al, from the face inwards. That bears on whether it gathers at the face of a growing film of Al3Sc, or is buried in it. The face was cut from the crystal with a = 4.09 Å, with Al and Sc outermost.", "method": "Plane-wave PAW DFT in VASP 6.6.1, with its usual datasets at 450 eV. rev-vdW-DF2 made the structures, from the proposals of the learned potential PET-MAD. RPBE, BEEF-vdW and r²SCAN+rVV10 are single points on those, with all lengths scaled to each one's own lattice. The face is an ideal one, in a small cell with no other defect, and energies are electronic unless they say otherwise. The slab is Al54Sc18, 12.0 Å thick with its lowest 24 atoms held, in a cell of 0.87 nm² by 25.3 Å. Its k-mesh is 2×2 shifted for structures and 4×4 shifted for energies, which are extrapolated from a Gaussian smearing of 0.2 eV, and have a dipole correction. The slab's runs have no spin, and each state was tested for a magnet from one start in rev-vdW-DF2. Against rev-vdW-DF2's, lengths are +1.1% in RPBE, +0.1% in BEEF-vdW, -0.3% in r²SCAN+rVV10. The guest is counted from solid Cu, and the atom that it replaces from solid Al, which needn't be in equilibrium with this compound.", "search": "One Al atom was replaced in each of 3 of its planes. At each site, PET-MAD relaxed 32 starts up to 1.5 Å off the site, and DFT the lowest one or two that stayed within 2.4 Å of it and left the other atoms on theirs. Any structure in which whole planes of the film had slid was set aside, even if lower, since these values are for the unfaulted film. The guest may be lower between the atoms, on top of the face, or where a neighbour has filled the site, none of which is sought here, and nor is any barrier.", "known_errors": ["Our check against measurements, mostly quoted ones, had only lone atoms in pure metals, with no halogen and only two on a lattice site. It added the interstitials' zero-point energies. For the deepest H's energy against the enthalpy of solution in the bulk, in 14 cases (H), rev-vdW-DF2 was off by a mean 0.11 eV (24% of their mean size), and by 21% in the changes between them, which met our mark. The first figure is 42% in RPBE, 52% in BEEF-vdW and 23% in r²SCAN+rVV10. For the face's state against the deepest, beside the enthalpy of segregation, in 15 cases (C, S, Si and H), rev-vdW-DF2 was off by a mean 0.29 eV (23% of their mean size), and by 56% in the changes between them, which missed our mark. The first figure is 25% in RPBE, 25% in BEEF-vdW and 30% in r²SCAN+rVV10. Those on a lattice site were off by 0.70 eV (50%) and 0.75 eV (79%), against measurements that we had marked beforehand as weak.", "In random samples, the differences between a case's states and tops moved by a mean 0.01 eV (1% of their mean size) and at most 0.10 eV, in 174 cases, with two more k-points each way in rev-vdW-DF2. Lone atoms' formation energies then moved by a mean 0.01 eV (1% of their mean size) and at most 0.14 eV, in 171 cases. The Bader charges' grid wasn't tested.", "Our DFT code, a second code with its own datasets, differed on the energies between states and tops by a mean 0.02 eV (1% of their mean size) and at most 0.14 eV, in 122 cases, and in r²SCAN+rVV10 by a mean 0.02 eV (1% of their mean size) and at most 0.15 eV, in 122 cases. It didn't repeat the formation energies.", "On lattice sites, a larger slab moved those differences in rev-vdW-DF2 by a mean 0.11 eV (13% of their mean size) and at most 0.53 eV, in 18 cases, and the formation energies by a mean 0.09 eV (5% of their mean size) and at most 0.59 eV, in 20 cases.", "Between the atoms, a larger slab moved those differences in rev-vdW-DF2 by a mean 0.08 eV (4% of their mean size) and at most 0.37 eV, in 9 cases, and the formation energies by a mean 0.05 eV (4% of their mean size) and at most 0.20 eV, in 9 cases.", "With three times the starts, on the same potential, 1 of 119 states and 1 of 15 tops were new or over 0.05 eV lower."], "sites": [{"site_under_the_outermost_atoms_Å": 0.0, "the_guest_lies": "in the site", "formation_energy_eV": {"rev-vdW-DF2": 0.61, "RPBE": 0.51, "BEEF-vdW": 0.5, "r²SCAN+rVV10": 0.67, "range": "0.17 eV, 30% of their mean size", "signs": "agree"}, "energy_over_that_at_4.9_Å_eV": {"rev-vdW-DF2": 0.31, "RPBE": 0.26, "BEEF-vdW": 0.22, "r²SCAN+rVV10": 0.3, "range": "0.09 eV, 33% of their mean size", "signs": "agree"}, "in_rev-vdW-DF2": {"move_off_the_site_Å": 0.52, "height_over_the_clean_face's_outermost_atoms_Å": -0.49, "nearest_neighbours_Å": {"Al": [2.59, 2.59, 2.71, 2.71], "Sc": [2.79, 2.9, 2.9]}, "bader_charge_e": -1.02, "largest_move_of_a_film_atom_Å": 0.1, "it_and_its_neighbours_Å": "Cu 0.00 0.00 -0.49; Al 1.57 -0.16 -2.53; Al -0.93 1.28 -2.53; Al 2.36 1.26 -0.08; Al -0.09 2.68 -0.08; Sc -0.94 -1.62 -2.55; Sc 2.38 -1.64 -0.20; Sc -2.61 1.24 -0.20"}}, {"site_under_the_outermost_atoms_Å": 2.5, "the_guest_lies": "in the site", "formation_energy_eV": {"rev-vdW-DF2": 0.48, "RPBE": 0.42, "BEEF-vdW": 0.45, "r²SCAN+rVV10": 0.56, "range": "0.14 eV, 29% of their mean size", "signs": "agree"}, "energy_over_that_at_4.9_Å_eV": {"rev-vdW-DF2": 0.18, "RPBE": 0.17, "BEEF-vdW": 0.17, "r²SCAN+rVV10": 0.18, "range": "0.01 eV, 6% of their mean size", "signs": "agree"}, "in_rev-vdW-DF2": {"move_off_the_site_Å": 0.04, "height_over_the_clean_face's_outermost_atoms_Å": -2.54, "nearest_neighbours_Å": {"Al": [2.8, 2.8, 2.85, 2.85, 2.87, 2.87, 2.91, 2.91], "Sc": [2.87, 2.92, 2.92, 2.94]}, "bader_charge_e": -0.89, "largest_move_of_a_film_atom_Å": 0.1, "it_and_its_neighbours_Å": "Cu 0.00 0.00 -2.54; Al -0.02 -2.80 -2.53; Al -2.42 -1.42 -2.53; Al 1.64 0.00 -4.88; Al -0.81 1.42 -4.88; Al 2.49 1.42 -2.53; Al -0.01 2.87 -2.53; Sc 0.84 1.45 -0.21; Al 0.80 -1.42 -0.13; Al -1.63 -0.02 -0.13; Sc 2.52 -1.46 -2.58; Sc -2.53 1.46 -2.58; Sc -0.84 -1.46 -4.95"}}, {"site_under_the_outermost_atoms_Å": 4.9, "the_guest_lies": "in the site", "formation_energy_eV": {"rev-vdW-DF2": 0.3, "RPBE": 0.25, "BEEF-vdW": 0.28, "r²SCAN+rVV10": 0.38, "range": "0.13 eV, 43% of their mean size", "signs": "agree"}, "in_rev-vdW-DF2": {"move_off_the_site_Å": 0.04, "height_over_the_clean_face's_outermost_atoms_Å": -4.95, "nearest_neighbours_Å": {"Al": [2.81, 2.81, 2.82, 2.82, 2.84, 2.84, 2.88, 2.88], "Sc": [2.91, 2.92, 2.92, 2.93]}, "bader_charge_e": -0.9, "largest_move_of_a_film_atom_Å": 0.09, "it_and_its_neighbours_Å": "Cu 0.00 0.00 -4.95; Al 2.44 1.39 -4.94; Al -0.01 2.81 -4.94; Al 1.62 -0.02 -7.25; Al -0.83 1.40 -7.25; Al -0.01 -2.84 -4.94; Al -2.45 -1.43 -4.94; Al 0.83 -1.44 -2.60; Al -1.66 0.00 -2.60; Sc 0.83 1.44 -2.56; Sc 2.52 -1.48 -4.93; Sc -2.54 1.44 -4.93; Sc -0.85 -1.48 -7.33"}}], "run_times": ["rev-vdW-DF2 single points on a crystal at several volumes in VASP, 3 runs (1 to 4 atoms): 364 to 406 s each on 16 vCPUs (AMD EPYC).", "RPBE single points on a crystal at several volumes in VASP, 3 runs (1 to 4 atoms): 19 to 30 s each on 16 vCPUs (AMD EPYC).", "BEEF-vdW single points on a crystal at several volumes in VASP, 3 runs (1 to 4 atoms): 333 to 408 s each on 16 vCPUs (AMD EPYC).", "r²SCAN+rVV10 single points on a crystal at several volumes in VASP, 3 runs (1 to 4 atoms): 81 to 170 s each on 16 vCPUs (AMD EPYC).", "a search with the learned potential PET-MAD, 4 runs (72 atoms): 55 to 93 s each on 16 vCPUs (AMD EPYC).", "rev-vdW-DF2 relaxation of a slab in VASP, with the learned potential PET-MAD choosing the steps, 5 runs (72 atoms): 389 to 590 s each on 16 vCPUs (AMD EPYC).", "rev-vdW-DF2 single point on a slab in VASP, with Bader's charges by critic2, 4 runs (72 atoms): 528 to 836 s each on 16 vCPUs (AMD EPYC, Intel Xeon).", "RPBE, BEEF-vdW and r²SCAN+rVV10 single points on a slab in VASP, 4 runs (72 atoms): 2,475 to 3,068 s each on 16 vCPUs (AMD EPYC, Intel Xeon).", "rev-vdW-DF2 test for spin in VASP, 4 runs (72 atoms): 769 to 1,326 s each on 16 vCPUs (AMD EPYC)."]}